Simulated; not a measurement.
{"series": "C on the Si site of 4H-SiC in a stack of nitrided SiO₂ on the polar faces of 4H-SiC, by its depth at interface 1, the Si face, (0001), of 4H-SiC under nitrided SiO₂", "what_changes": "its depth, and with it the local bonds and strain, and the potential of any built-in field, which in a glass is an accident of this small cell", "about": "These values are gathered from the members' own records, and the series may have further members that aren't given here. A pair of members is compared in the methods that have both. The methods disagree on it if two put it in opposite orders, each by more than any stated margin, and it's otherwise too close to tell if one is within that margin. Signs are counted likewise. A percentage is null where the mean size is within the margin. Agreement between methods doesn't show that they're right.", "quantities": [{"quantity": "the level +2/+1, in eV over the valence edge of 4H-SiC", "methods_and_checks": ["Plane-wave PAW DFT, with waves that fade out about a cutoff of 510 eV and end at 561, the one k-point (¼, ¼, ¼) and 0.01 eV of Gaussian smearing. The meta-GGA r²SCAN and the screened hybrid HSE06 each relaxed all the atoms, at a fixed lattice. Each cell is a periodic stack of 200 to 350 atoms or so, and a charge's images are corrected for in a model of layered dielectrics. Each charge has the lowest form that a search found near that site with the charge kept at the defect. Where a level lies outside the stack's gap, one of its charges is only metastable, and may lie several eV over a form that gives its carrier to the bands. A layer's band edges are calculated apart, in the same functional on a k-mesh, and lined up by the potential at its inner atoms. They are the bulk material's, and lack a thin layer's confinement, though a monolayer's are those of the lone sheet. A crystal's have r²SCAN's shift from spin–orbit coupling, which nothing else has, and a glass's lie in the tails of its bands. Against 10 measured levels of dangling bonds at Si and SiC under SiO₂, HSE06 was 0.58 eV off on average (28% of the gap). That failed our check, as it did no better between like cases than predicting no change. On Si its +1/0 levels were on average 0.31 eV too low (28%), and its 0/−1 levels 0.13 eV too high (12%). On SiC those of a C adatom over a second-layer C, which may not be the measured centre, were 2.01 eV too high (62%). On the hollow site, which was tried afterwards, its +1/0 level was 0.43 eV too low (13%), and its 0/−1 level 0.92 eV too high (28%). Against 46 measured levels of main-group defects in bulk crystals, placed in the middle of such stacks' channels, HSE06 gave a value for 43, and was 0.13 eV off on average (7% of the gap). That missed our marks, but beat predicting no change between like cases. Against 24 measured levels of transition metals placed likewise, HSE06 was 0.18 eV off on average (13% of the gap). That passed our check. Against 9 measured levels in insulators, which are less surely assigned, HSE06 gave a value for 7, and was 0.54 eV off on average (8% of the insulator's calculated gap), mostly too low. That missed our marks, but beat predicting no change between like cases. Against 36 measured valence offsets at insulators, HSE06 was 0.73 eV off on average (36% of their size), mostly too low. That missed our marks, but beat predicting no change between like cases. HSE06's isotropic hyperfine couplings were a median of 22% from 9 measured ones. That missed our marks, but beat predicting no change between like cases."], "members": [{"member": "5.8 Å into the 4H-SiC from interface 1, the Si face, (0001), of 4H-SiC under nitrided SiO₂ (at Si107, which was bonded to four C)", "HSE06": -0.37, "HISS": -0.35, "TASK": -0.56}, {"member": "0.7 Å into the 4H-SiC from interface 1, the Si face, (0001), of 4H-SiC under nitrided SiO₂ (at Si172, which was bonded to three C and one N)", "HSE06": -0.46, "HISS": -0.43, "TASK": -0.78}], "agreement": {"margin": 0.05, "HISS against HSE06": {"on_each_member's_sign": {"agree": 2, "disagree": 0}, "on_each_pair's_order": {"agree": 1, "disagree": 0}, "mean_difference": 0.025, "mean_absolute_difference_as_percent_of_the_mean_size": 6.0, "mean_absolute_difference_in_changes_between_members_as_percent_of_their_mean_size": 11.1}, "TASK against HSE06": {"on_each_member's_sign": {"agree": 2, "disagree": 0}, "on_each_pair's_order": {"agree": 1, "disagree": 0}, "mean_difference": -0.255, "mean_absolute_difference_as_percent_of_the_mean_size": 61.4, "mean_absolute_difference_in_changes_between_members_as_percent_of_their_mean_size": 144.4}}}, {"quantity": "the level +1/0, in eV over the valence edge of 4H-SiC", "methods_and_checks": ["Plane-wave PAW DFT, with waves that fade out about a cutoff of 510 eV and end at 561, the one k-point (¼, ¼, ¼) and 0.01 eV of Gaussian smearing. The meta-GGA r²SCAN and the screened hybrid HSE06 each relaxed all the atoms, at a fixed lattice. Each cell is a periodic stack of 200 to 350 atoms or so, and a charge's images are corrected for in a model of layered dielectrics. Each charge has the lowest form that a search found near that site with the charge kept at the defect. Where a level lies outside the stack's gap, one of its charges is only metastable, and may lie several eV over a form that gives its carrier to the bands. A layer's band edges are calculated apart, in the same functional on a k-mesh, and lined up by the potential at its inner atoms. They are the bulk material's, and lack a thin layer's confinement, though a monolayer's are those of the lone sheet. A crystal's have r²SCAN's shift from spin–orbit coupling, which nothing else has, and a glass's lie in the tails of its bands. Against 10 measured levels of dangling bonds at Si and SiC under SiO₂, HSE06 was 0.58 eV off on average (28% of the gap). That failed our check, as it did no better between like cases than predicting no change. On Si its +1/0 levels were on average 0.31 eV too low (28%), and its 0/−1 levels 0.13 eV too high (12%). On SiC those of a C adatom over a second-layer C, which may not be the measured centre, were 2.01 eV too high (62%). On the hollow site, which was tried afterwards, its +1/0 level was 0.43 eV too low (13%), and its 0/−1 level 0.92 eV too high (28%). Against 46 measured levels of main-group defects in bulk crystals, placed in the middle of such stacks' channels, HSE06 gave a value for 43, and was 0.13 eV off on average (7% of the gap). That missed our marks, but beat predicting no change between like cases. Against 24 measured levels of transition metals placed likewise, HSE06 was 0.18 eV off on average (13% of the gap). That passed our check. Against 9 measured levels in insulators, which are less surely assigned, HSE06 gave a value for 7, and was 0.54 eV off on average (8% of the insulator's calculated gap), mostly too low. That missed our marks, but beat predicting no change between like cases. Against 36 measured valence offsets at insulators, HSE06 was 0.73 eV off on average (36% of their size), mostly too low. That missed our marks, but beat predicting no change between like cases. HSE06's isotropic hyperfine couplings were a median of 22% from 9 measured ones. That missed our marks, but beat predicting no change between like cases."], "members": [{"member": "5.8 Å into the 4H-SiC from interface 1, the Si face, (0001), of 4H-SiC under nitrided SiO₂ (at Si107, which was bonded to four C)", "HSE06": -0.11, "HISS": 0.23, "TASK": -0.31, "r²SCAN": -0.28}, {"member": "3.2 Å into the 4H-SiC from interface 1, the Si face, (0001), of 4H-SiC under nitrided SiO₂ (at Si136, which was bonded to four C)", "HSE06": 0.51, "HISS": 0.85, "TASK": 0.34, "r²SCAN": 0.33}, {"member": "0.7 Å into the 4H-SiC from interface 1, the Si face, (0001), of 4H-SiC under nitrided SiO₂ (at Si172, which was bonded to three C and one N)", "HSE06": 0.34, "HISS": 0.78, "TASK": 0.02, "r²SCAN": 0.07}], "agreement": {"margin": 0.05, "HISS against HSE06": {"on_each_member's_sign": {"agree": 2, "disagree": 1}, "on_each_pair's_order": {"agree": 3, "disagree": 0}, "mean_difference": 0.373, "mean_absolute_difference_as_percent_of_the_mean_size": 116.7, "mean_absolute_difference_in_changes_between_members_as_percent_of_their_mean_size": 16.1}, "TASK against HSE06": {"on_each_member's_sign": {"agree": 2, "disagree": 0, "too_close_to_tell": 1}, "on_each_pair's_order": {"agree": 3, "disagree": 0}, "mean_difference": -0.23, "mean_absolute_difference_as_percent_of_the_mean_size": 71.9, "mean_absolute_difference_in_changes_between_members_as_percent_of_their_mean_size": 24.2}, "r²SCAN against HSE06": {"on_each_member's_sign": {"agree": 3, "disagree": 0}, "on_each_pair's_order": {"agree": 3, "disagree": 0}, "mean_difference": -0.207, "mean_absolute_difference_as_percent_of_the_mean_size": 64.6, "mean_absolute_difference_in_changes_between_members_as_percent_of_their_mean_size": 16.1}}}, {"quantity": "the level 0/−1, in eV over the valence edge of 4H-SiC", "methods_and_checks": ["Plane-wave PAW DFT, with waves that fade out about a cutoff of 510 eV and end at 561, the one k-point (¼, ¼, ¼) and 0.01 eV of Gaussian smearing. The meta-GGA r²SCAN and the screened hybrid HSE06 each relaxed all the atoms, at a fixed lattice. Each cell is a periodic stack of 200 to 350 atoms or so, and a charge's images are corrected for in a model of layered dielectrics. Each charge has the lowest form that a search found near that site with the charge kept at the defect. Where a level lies outside the stack's gap, one of its charges is only metastable, and may lie several eV over a form that gives its carrier to the bands. A layer's band edges are calculated apart, in the same functional on a k-mesh, and lined up by the potential at its inner atoms. They are the bulk material's, and lack a thin layer's confinement, though a monolayer's are those of the lone sheet. A crystal's have r²SCAN's shift from spin–orbit coupling, which nothing else has, and a glass's lie in the tails of its bands. Against 10 measured levels of dangling bonds at Si and SiC under SiO₂, HSE06 was 0.58 eV off on average (28% of the gap). That failed our check, as it did no better between like cases than predicting no change. On Si its +1/0 levels were on average 0.31 eV too low (28%), and its 0/−1 levels 0.13 eV too high (12%). On SiC those of a C adatom over a second-layer C, which may not be the measured centre, were 2.01 eV too high (62%). On the hollow site, which was tried afterwards, its +1/0 level was 0.43 eV too low (13%), and its 0/−1 level 0.92 eV too high (28%). Against 46 measured levels of main-group defects in bulk crystals, placed in the middle of such stacks' channels, HSE06 gave a value for 43, and was 0.13 eV off on average (7% of the gap). That missed our marks, but beat predicting no change between like cases. Against 24 measured levels of transition metals placed likewise, HSE06 was 0.18 eV off on average (13% of the gap). That passed our check. Against 9 measured levels in insulators, which are less surely assigned, HSE06 gave a value for 7, and was 0.54 eV off on average (8% of the insulator's calculated gap), mostly too low. That missed our marks, but beat predicting no change between like cases. Against 36 measured valence offsets at insulators, HSE06 was 0.73 eV off on average (36% of their size), mostly too low. That missed our marks, but beat predicting no change between like cases. HSE06's isotropic hyperfine couplings were a median of 22% from 9 measured ones. That missed our marks, but beat predicting no change between like cases."], "members": [{"member": "5.8 Å into the 4H-SiC from interface 1, the Si face, (0001), of 4H-SiC under nitrided SiO₂ (at Si107, which was bonded to four C)", "note": "In HSE06 these two charges are never the lowest together.", "HSE06": 3.48, "HISS": 3.78, "TASK": 3.12, "r²SCAN": 2.95}, {"member": "3.2 Å into the 4H-SiC from interface 1, the Si face, (0001), of 4H-SiC under nitrided SiO₂ (at Si136, which was bonded to four C)", "HSE06": 2.74, "HISS": 3.03, "TASK": 2.21, "r²SCAN": 2.13}, {"member": "0.7 Å into the 4H-SiC from interface 1, the Si face, (0001), of 4H-SiC under nitrided SiO₂ (at Si172, which was bonded to three C and one N)", "HSE06": 3.22, "HISS": 3.62, "TASK": 2.41, "r²SCAN": 2.57}], "agreement": {"margin": 0.05, "HISS against HSE06": {"on_each_member's_sign": {"agree": 3, "disagree": 0}, "on_each_pair's_order": {"agree": 3, "disagree": 0}, "mean_difference": 0.33, "mean_absolute_difference_as_percent_of_the_mean_size": 10.5, "mean_absolute_difference_in_changes_between_members_as_percent_of_their_mean_size": 14.9}, "TASK against HSE06": {"on_each_member's_sign": {"agree": 3, "disagree": 0}, "on_each_pair's_order": {"agree": 3, "disagree": 0}, "mean_difference": -0.567, "mean_absolute_difference_as_percent_of_the_mean_size": 18.0, "mean_absolute_difference_in_changes_between_members_as_percent_of_their_mean_size": 60.8}, "r²SCAN against HSE06": {"on_each_member's_sign": {"agree": 3, "disagree": 0}, "on_each_pair's_order": {"agree": 3, "disagree": 0}, "mean_difference": -0.597, "mean_absolute_difference_as_percent_of_the_mean_size": 19.0, "mean_absolute_difference_in_changes_between_members_as_percent_of_their_mean_size": 16.2}}}, {"quantity": "the level −1/−2, in eV over the valence edge of 4H-SiC", "methods_and_checks": ["Plane-wave PAW DFT, with waves that fade out about a cutoff of 510 eV and end at 561, the one k-point (¼, ¼, ¼) and 0.01 eV of Gaussian smearing. The meta-GGA r²SCAN and the screened hybrid HSE06 each relaxed all the atoms, at a fixed lattice. Each cell is a periodic stack of 200 to 350 atoms or so, and a charge's images are corrected for in a model of layered dielectrics. Each charge has the lowest form that a search found near that site with the charge kept at the defect. Where a level lies outside the stack's gap, one of its charges is only metastable, and may lie several eV over a form that gives its carrier to the bands. A layer's band edges are calculated apart, in the same functional on a k-mesh, and lined up by the potential at its inner atoms. They are the bulk material's, and lack a thin layer's confinement, though a monolayer's are those of the lone sheet. A crystal's have r²SCAN's shift from spin–orbit coupling, which nothing else has, and a glass's lie in the tails of its bands. Against 10 measured levels of dangling bonds at Si and SiC under SiO₂, HSE06 was 0.58 eV off on average (28% of the gap). That failed our check, as it did no better between like cases than predicting no change. On Si its +1/0 levels were on average 0.31 eV too low (28%), and its 0/−1 levels 0.13 eV too high (12%). On SiC those of a C adatom over a second-layer C, which may not be the measured centre, were 2.01 eV too high (62%). On the hollow site, which was tried afterwards, its +1/0 level was 0.43 eV too low (13%), and its 0/−1 level 0.92 eV too high (28%). Against 46 measured levels of main-group defects in bulk crystals, placed in the middle of such stacks' channels, HSE06 gave a value for 43, and was 0.13 eV off on average (7% of the gap). That missed our marks, but beat predicting no change between like cases. Against 24 measured levels of transition metals placed likewise, HSE06 was 0.18 eV off on average (13% of the gap). That passed our check. Against 9 measured levels in insulators, which are less surely assigned, HSE06 gave a value for 7, and was 0.54 eV off on average (8% of the insulator's calculated gap), mostly too low. That missed our marks, but beat predicting no change between like cases. Against 36 measured valence offsets at insulators, HSE06 was 0.73 eV off on average (36% of their size), mostly too low. That missed our marks, but beat predicting no change between like cases. HSE06's isotropic hyperfine couplings were a median of 22% from 9 measured ones. That missed our marks, but beat predicting no change between like cases."], "members": [{"member": "5.8 Å into the 4H-SiC from interface 1, the Si face, (0001), of 4H-SiC under nitrided SiO₂ (at Si107, which was bonded to four C)", "note": "In HSE06 these two charges are never the lowest together.", "HSE06": 3.33, "HISS": 3.82, "TASK": 3.02, "r²SCAN": 2.96}, {"member": "0.7 Å into the 4H-SiC from interface 1, the Si face, (0001), of 4H-SiC under nitrided SiO₂ (at Si172, which was bonded to three C and one N)", "HSE06": 3.27, "HISS": 3.76, "TASK": 2.92, "r²SCAN": 2.93}], "agreement": {"margin": 0.05, "HISS against HSE06": {"on_each_member's_sign": {"agree": 2, "disagree": 0}, "on_each_pair's_order": {"agree": 1, "disagree": 0}, "mean_difference": 0.49, "mean_absolute_difference_as_percent_of_the_mean_size": 14.8, "mean_absolute_difference_in_changes_between_members_as_percent_of_their_mean_size": 0.0}, "TASK against HSE06": {"on_each_member's_sign": {"agree": 2, "disagree": 0}, "on_each_pair's_order": {"agree": 1, "disagree": 0}, "mean_difference": -0.33, "mean_absolute_difference_as_percent_of_the_mean_size": 10.0, "mean_absolute_difference_in_changes_between_members_as_percent_of_their_mean_size": 66.7}, "r²SCAN against HSE06": {"on_each_member's_sign": {"agree": 2, "disagree": 0}, "on_each_pair's_order": {"agree": 0, "disagree": 0, "too_close_to_tell": 1}, "mean_difference": -0.355, "mean_absolute_difference_as_percent_of_the_mean_size": 10.8, "mean_absolute_difference_in_changes_between_members_as_percent_of_their_mean_size": 50.0}}}, {"quantity": "the formation energy of charge +2, in eV, with atoms exchanged with their elements and the Fermi level at the valence edge of 4H-SiC", "methods_and_checks": ["Plane-wave PAW DFT, with waves that fade out about a cutoff of 510 eV and end at 561, the one k-point (¼, ¼, ¼) and 0.01 eV of Gaussian smearing. The meta-GGA r²SCAN and the screened hybrid HSE06 each relaxed all the atoms, at a fixed lattice. Each cell is a periodic stack of 200 to 350 atoms or so, and a charge's images are corrected for in a model of layered dielectrics. Each charge has the lowest form that a search found near that site with the charge kept at the defect. Where a level lies outside the stack's gap, one of its charges is only metastable, and may lie several eV over a form that gives its carrier to the bands. A layer's band edges are calculated apart, in the same functional on a k-mesh, and lined up by the potential at its inner atoms. They are the bulk material's, and lack a thin layer's confinement, though a monolayer's are those of the lone sheet. A crystal's have r²SCAN's shift from spin–orbit coupling, which nothing else has, and a glass's lie in the tails of its bands. Against 10 measured levels of dangling bonds at Si and SiC under SiO₂, HSE06 was 0.58 eV off on average (28% of the gap). That failed our check, as it did no better between like cases than predicting no change. On Si its +1/0 levels were on average 0.31 eV too low (28%), and its 0/−1 levels 0.13 eV too high (12%). On SiC those of a C adatom over a second-layer C, which may not be the measured centre, were 2.01 eV too high (62%). On the hollow site, which was tried afterwards, its +1/0 level was 0.43 eV too low (13%), and its 0/−1 level 0.92 eV too high (28%). Against 46 measured levels of main-group defects in bulk crystals, placed in the middle of such stacks' channels, HSE06 gave a value for 43, and was 0.13 eV off on average (7% of the gap). That missed our marks, but beat predicting no change between like cases. Against 24 measured levels of transition metals placed likewise, HSE06 was 0.18 eV off on average (13% of the gap). That passed our check. Against 9 measured levels in insulators, which are less surely assigned, HSE06 gave a value for 7, and was 0.54 eV off on average (8% of the insulator's calculated gap), mostly too low. That missed our marks, but beat predicting no change between like cases. Against 36 measured valence offsets at insulators, HSE06 was 0.73 eV off on average (36% of their size), mostly too low. That missed our marks, but beat predicting no change between like cases. HSE06's isotropic hyperfine couplings were a median of 22% from 9 measured ones. That missed our marks, but beat predicting no change between like cases."], "members": [{"member": "5.8 Å into the 4H-SiC from interface 1, the Si face, (0001), of 4H-SiC under nitrided SiO₂ (at Si107, which was bonded to four C)", "HSE06": 4.05, "HISS": 4.04}, {"member": "0.7 Å into the 4H-SiC from interface 1, the Si face, (0001), of 4H-SiC under nitrided SiO₂ (at Si172, which was bonded to three C and one N)", "HSE06": 4.88, "HISS": 4.81}], "agreement": {"margin": 0.05, "HISS against HSE06": {"on_each_member's_sign": {"agree": 2, "disagree": 0}, "on_each_pair's_order": {"agree": 1, "disagree": 0}, "mean_difference": -0.04, "mean_absolute_difference_as_percent_of_the_mean_size": 0.9, "mean_absolute_difference_in_changes_between_members_as_percent_of_their_mean_size": 7.2}}}, {"quantity": "the formation energy of charge +1, in eV, with atoms exchanged with their elements and the Fermi level at the valence edge of 4H-SiC", "methods_and_checks": ["Plane-wave PAW DFT, with waves that fade out about a cutoff of 510 eV and end at 561, the one k-point (¼, ¼, ¼) and 0.01 eV of Gaussian smearing. The meta-GGA r²SCAN and the screened hybrid HSE06 each relaxed all the atoms, at a fixed lattice. Each cell is a periodic stack of 200 to 350 atoms or so, and a charge's images are corrected for in a model of layered dielectrics. Each charge has the lowest form that a search found near that site with the charge kept at the defect. Where a level lies outside the stack's gap, one of its charges is only metastable, and may lie several eV over a form that gives its carrier to the bands. A layer's band edges are calculated apart, in the same functional on a k-mesh, and lined up by the potential at its inner atoms. They are the bulk material's, and lack a thin layer's confinement, though a monolayer's are those of the lone sheet. A crystal's have r²SCAN's shift from spin–orbit coupling, which nothing else has, and a glass's lie in the tails of its bands. Against 10 measured levels of dangling bonds at Si and SiC under SiO₂, HSE06 was 0.58 eV off on average (28% of the gap). That failed our check, as it did no better between like cases than predicting no change. On Si its +1/0 levels were on average 0.31 eV too low (28%), and its 0/−1 levels 0.13 eV too high (12%). On SiC those of a C adatom over a second-layer C, which may not be the measured centre, were 2.01 eV too high (62%). On the hollow site, which was tried afterwards, its +1/0 level was 0.43 eV too low (13%), and its 0/−1 level 0.92 eV too high (28%). Against 46 measured levels of main-group defects in bulk crystals, placed in the middle of such stacks' channels, HSE06 gave a value for 43, and was 0.13 eV off on average (7% of the gap). That missed our marks, but beat predicting no change between like cases. Against 24 measured levels of transition metals placed likewise, HSE06 was 0.18 eV off on average (13% of the gap). That passed our check. Against 9 measured levels in insulators, which are less surely assigned, HSE06 gave a value for 7, and was 0.54 eV off on average (8% of the insulator's calculated gap), mostly too low. That missed our marks, but beat predicting no change between like cases. Against 36 measured valence offsets at insulators, HSE06 was 0.73 eV off on average (36% of their size), mostly too low. That missed our marks, but beat predicting no change between like cases. HSE06's isotropic hyperfine couplings were a median of 22% from 9 measured ones. That missed our marks, but beat predicting no change between like cases."], "members": [{"member": "5.8 Å into the 4H-SiC from interface 1, the Si face, (0001), of 4H-SiC under nitrided SiO₂ (at Si107, which was bonded to four C)", "HSE06": 3.68, "HISS": 3.69, "r²SCAN": 3.92}, {"member": "3.2 Å into the 4H-SiC from interface 1, the Si face, (0001), of 4H-SiC under nitrided SiO₂ (at Si136, which was bonded to four C)", "HSE06": 3.86, "HISS": 3.89, "r²SCAN": 4.04}, {"member": "0.7 Å into the 4H-SiC from interface 1, the Si face, (0001), of 4H-SiC under nitrided SiO₂ (at Si172, which was bonded to three C and one N)", "HSE06": 4.42, "HISS": 4.37, "r²SCAN": 4.76}], "agreement": {"margin": 0.05, "all methods": {"on_each_member's_sign": {"agree": 3, "disagree": 0}, "on_each_pair's_order": {"agree": 3, "disagree": 0}}, "HISS against HSE06": {"on_each_member's_sign": {"agree": 3, "disagree": 0}, "on_each_pair's_order": {"agree": 3, "disagree": 0}, "mean_difference": -0.00333, "mean_absolute_difference_as_percent_of_the_mean_size": 0.8, "mean_absolute_difference_in_changes_between_members_as_percent_of_their_mean_size": 10.8}, "r²SCAN against HSE06": {"on_each_member's_sign": {"agree": 3, "disagree": 0}, "on_each_pair's_order": {"agree": 3, "disagree": 0}, "mean_difference": 0.253, "mean_absolute_difference_as_percent_of_the_mean_size": 6.4, "mean_absolute_difference_in_changes_between_members_as_percent_of_their_mean_size": 21.6}}}, {"quantity": "the formation energy of charge 0, in eV, with atoms exchanged with their elements", "methods_and_checks": ["Plane-wave PAW DFT, with waves that fade out about a cutoff of 510 eV and end at 561, the one k-point (¼, ¼, ¼) and 0.01 eV of Gaussian smearing. The meta-GGA r²SCAN and the screened hybrid HSE06 each relaxed all the atoms, at a fixed lattice. Each cell is a periodic stack of 200 to 350 atoms or so, and a charge's images are corrected for in a model of layered dielectrics. Each charge has the lowest form that a search found near that site with the charge kept at the defect. Where a level lies outside the stack's gap, one of its charges is only metastable, and may lie several eV over a form that gives its carrier to the bands. A layer's band edges are calculated apart, in the same functional on a k-mesh, and lined up by the potential at its inner atoms. They are the bulk material's, and lack a thin layer's confinement, though a monolayer's are those of the lone sheet. A crystal's have r²SCAN's shift from spin–orbit coupling, which nothing else has, and a glass's lie in the tails of its bands. Against 10 measured levels of dangling bonds at Si and SiC under SiO₂, HSE06 was 0.58 eV off on average (28% of the gap). That failed our check, as it did no better between like cases than predicting no change. On Si its +1/0 levels were on average 0.31 eV too low (28%), and its 0/−1 levels 0.13 eV too high (12%). On SiC those of a C adatom over a second-layer C, which may not be the measured centre, were 2.01 eV too high (62%). On the hollow site, which was tried afterwards, its +1/0 level was 0.43 eV too low (13%), and its 0/−1 level 0.92 eV too high (28%). Against 46 measured levels of main-group defects in bulk crystals, placed in the middle of such stacks' channels, HSE06 gave a value for 43, and was 0.13 eV off on average (7% of the gap). That missed our marks, but beat predicting no change between like cases. Against 24 measured levels of transition metals placed likewise, HSE06 was 0.18 eV off on average (13% of the gap). That passed our check. Against 9 measured levels in insulators, which are less surely assigned, HSE06 gave a value for 7, and was 0.54 eV off on average (8% of the insulator's calculated gap), mostly too low. That missed our marks, but beat predicting no change between like cases. Against 36 measured valence offsets at insulators, HSE06 was 0.73 eV off on average (36% of their size), mostly too low. That missed our marks, but beat predicting no change between like cases. HSE06's isotropic hyperfine couplings were a median of 22% from 9 measured ones. That missed our marks, but beat predicting no change between like cases."], "members": [{"member": "5.8 Å into the 4H-SiC from interface 1, the Si face, (0001), of 4H-SiC under nitrided SiO₂ (at Si107, which was bonded to four C)", "HSE06": 3.58, "HISS": 3.91, "r²SCAN": 3.64}, {"member": "3.2 Å into the 4H-SiC from interface 1, the Si face, (0001), of 4H-SiC under nitrided SiO₂ (at Si136, which was bonded to four C)", "HSE06": 4.36, "HISS": 4.74, "r²SCAN": 4.37}, {"member": "0.7 Å into the 4H-SiC from interface 1, the Si face, (0001), of 4H-SiC under nitrided SiO₂ (at Si172, which was bonded to three C and one N)", "HSE06": 4.75, "HISS": 5.15, "r²SCAN": 4.83}], "agreement": {"margin": 0.05, "all methods": {"on_each_member's_sign": {"agree": 3, "disagree": 0}, "on_each_pair's_order": {"agree": 3, "disagree": 0}}, "HISS against HSE06": {"on_each_member's_sign": {"agree": 3, "disagree": 0}, "on_each_pair's_order": {"agree": 3, "disagree": 0}, "mean_difference": 0.37, "mean_absolute_difference_as_percent_of_the_mean_size": 8.7, "mean_absolute_difference_in_changes_between_members_as_percent_of_their_mean_size": 6.0}, "r²SCAN against HSE06": {"on_each_member's_sign": {"agree": 3, "disagree": 0}, "on_each_pair's_order": {"agree": 3, "disagree": 0}, "mean_difference": 0.05, "mean_absolute_difference_as_percent_of_the_mean_size": 1.2, "mean_absolute_difference_in_changes_between_members_as_percent_of_their_mean_size": 6.0}}}, {"quantity": "the formation energy of charge −1, in eV, with atoms exchanged with their elements and the Fermi level at the valence edge of 4H-SiC", "methods_and_checks": ["Plane-wave PAW DFT, with waves that fade out about a cutoff of 510 eV and end at 561, the one k-point (¼, ¼, ¼) and 0.01 eV of Gaussian smearing. The meta-GGA r²SCAN and the screened hybrid HSE06 each relaxed all the atoms, at a fixed lattice. Each cell is a periodic stack of 200 to 350 atoms or so, and a charge's images are corrected for in a model of layered dielectrics. Each charge has the lowest form that a search found near that site with the charge kept at the defect. Where a level lies outside the stack's gap, one of its charges is only metastable, and may lie several eV over a form that gives its carrier to the bands. A layer's band edges are calculated apart, in the same functional on a k-mesh, and lined up by the potential at its inner atoms. They are the bulk material's, and lack a thin layer's confinement, though a monolayer's are those of the lone sheet. A crystal's have r²SCAN's shift from spin–orbit coupling, which nothing else has, and a glass's lie in the tails of its bands. Against 10 measured levels of dangling bonds at Si and SiC under SiO₂, HSE06 was 0.58 eV off on average (28% of the gap). That failed our check, as it did no better between like cases than predicting no change. On Si its +1/0 levels were on average 0.31 eV too low (28%), and its 0/−1 levels 0.13 eV too high (12%). On SiC those of a C adatom over a second-layer C, which may not be the measured centre, were 2.01 eV too high (62%). On the hollow site, which was tried afterwards, its +1/0 level was 0.43 eV too low (13%), and its 0/−1 level 0.92 eV too high (28%). Against 46 measured levels of main-group defects in bulk crystals, placed in the middle of such stacks' channels, HSE06 gave a value for 43, and was 0.13 eV off on average (7% of the gap). That missed our marks, but beat predicting no change between like cases. Against 24 measured levels of transition metals placed likewise, HSE06 was 0.18 eV off on average (13% of the gap). That passed our check. Against 9 measured levels in insulators, which are less surely assigned, HSE06 gave a value for 7, and was 0.54 eV off on average (8% of the insulator's calculated gap), mostly too low. That missed our marks, but beat predicting no change between like cases. Against 36 measured valence offsets at insulators, HSE06 was 0.73 eV off on average (36% of their size), mostly too low. That missed our marks, but beat predicting no change between like cases. HSE06's isotropic hyperfine couplings were a median of 22% from 9 measured ones. That missed our marks, but beat predicting no change between like cases."], "members": [{"member": "5.8 Å into the 4H-SiC from interface 1, the Si face, (0001), of 4H-SiC under nitrided SiO₂ (at Si107, which was bonded to four C)", "HSE06": 7.06, "HISS": 7.69, "r²SCAN": 6.59}, {"member": "3.2 Å into the 4H-SiC from interface 1, the Si face, (0001), of 4H-SiC under nitrided SiO₂ (at Si136, which was bonded to four C)", "HSE06": 7.1, "HISS": 7.77, "r²SCAN": 6.5}, {"member": "0.7 Å into the 4H-SiC from interface 1, the Si face, (0001), of 4H-SiC under nitrided SiO₂ (at Si172, which was bonded to three C and one N)", "HSE06": 7.98, "HISS": 8.77, "r²SCAN": 7.4}], "agreement": {"margin": 0.05, "all methods": {"on_each_member's_sign": {"agree": 3, "disagree": 0}, "on_each_pair's_order": {"agree": 2, "disagree": 1}}, "HISS against HSE06": {"on_each_member's_sign": {"agree": 3, "disagree": 0}, "on_each_pair's_order": {"agree": 2, "disagree": 0, "too_close_to_tell": 1}, "mean_difference": 0.697, "mean_absolute_difference_as_percent_of_the_mean_size": 9.4, "mean_absolute_difference_in_changes_between_members_as_percent_of_their_mean_size": 17.4}, "r²SCAN against HSE06": {"on_each_member's_sign": {"agree": 3, "disagree": 0}, "on_each_pair's_order": {"agree": 2, "disagree": 0, "too_close_to_tell": 1}, "mean_difference": -0.55, "mean_absolute_difference_as_percent_of_the_mean_size": 7.5, "mean_absolute_difference_in_changes_between_members_as_percent_of_their_mean_size": 14.1}}}, {"quantity": "the formation energy of charge −2, in eV, with atoms exchanged with their elements and the Fermi level at the valence edge of 4H-SiC", "methods_and_checks": ["Plane-wave PAW DFT, with waves that fade out about a cutoff of 510 eV and end at 561, the one k-point (¼, ¼, ¼) and 0.01 eV of Gaussian smearing. The meta-GGA r²SCAN and the screened hybrid HSE06 each relaxed all the atoms, at a fixed lattice. Each cell is a periodic stack of 200 to 350 atoms or so, and a charge's images are corrected for in a model of layered dielectrics. Each charge has the lowest form that a search found near that site with the charge kept at the defect. Where a level lies outside the stack's gap, one of its charges is only metastable, and may lie several eV over a form that gives its carrier to the bands. A layer's band edges are calculated apart, in the same functional on a k-mesh, and lined up by the potential at its inner atoms. They are the bulk material's, and lack a thin layer's confinement, though a monolayer's are those of the lone sheet. A crystal's have r²SCAN's shift from spin–orbit coupling, which nothing else has, and a glass's lie in the tails of its bands. Against 10 measured levels of dangling bonds at Si and SiC under SiO₂, HSE06 was 0.58 eV off on average (28% of the gap). That failed our check, as it did no better between like cases than predicting no change. On Si its +1/0 levels were on average 0.31 eV too low (28%), and its 0/−1 levels 0.13 eV too high (12%). On SiC those of a C adatom over a second-layer C, which may not be the measured centre, were 2.01 eV too high (62%). On the hollow site, which was tried afterwards, its +1/0 level was 0.43 eV too low (13%), and its 0/−1 level 0.92 eV too high (28%). Against 46 measured levels of main-group defects in bulk crystals, placed in the middle of such stacks' channels, HSE06 gave a value for 43, and was 0.13 eV off on average (7% of the gap). That missed our marks, but beat predicting no change between like cases. Against 24 measured levels of transition metals placed likewise, HSE06 was 0.18 eV off on average (13% of the gap). That passed our check. Against 9 measured levels in insulators, which are less surely assigned, HSE06 gave a value for 7, and was 0.54 eV off on average (8% of the insulator's calculated gap), mostly too low. That missed our marks, but beat predicting no change between like cases. Against 36 measured valence offsets at insulators, HSE06 was 0.73 eV off on average (36% of their size), mostly too low. That missed our marks, but beat predicting no change between like cases. HSE06's isotropic hyperfine couplings were a median of 22% from 9 measured ones. That missed our marks, but beat predicting no change between like cases."], "members": [{"member": "5.8 Å into the 4H-SiC from interface 1, the Si face, (0001), of 4H-SiC under nitrided SiO₂ (at Si107, which was bonded to four C)", "HSE06": 10.38, "HISS": 11.52, "r²SCAN": 9.55}, {"member": "0.7 Å into the 4H-SiC from interface 1, the Si face, (0001), of 4H-SiC under nitrided SiO₂ (at Si172, which was bonded to three C and one N)", "HSE06": 11.25, "HISS": 12.53, "r²SCAN": 10.33}], "agreement": {"margin": 0.05, "all methods": {"on_each_member's_sign": {"agree": 2, "disagree": 0}, "on_each_pair's_order": {"agree": 1, "disagree": 0}}, "HISS against HSE06": {"on_each_member's_sign": {"agree": 2, "disagree": 0}, "on_each_pair's_order": {"agree": 1, "disagree": 0}, "mean_difference": 1.21, "mean_absolute_difference_as_percent_of_the_mean_size": 11.2, "mean_absolute_difference_in_changes_between_members_as_percent_of_their_mean_size": 16.1}, "r²SCAN against HSE06": {"on_each_member's_sign": {"agree": 2, "disagree": 0}, "on_each_pair's_order": {"agree": 1, "disagree": 0}, "mean_difference": -0.875, "mean_absolute_difference_as_percent_of_the_mean_size": 8.1, "mean_absolute_difference_in_changes_between_members_as_percent_of_their_mean_size": 10.3}}}]}